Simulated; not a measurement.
{"formula": "ZrTi2Pt4Sb4", "space_group": "I-42m", "property": "elastic stiffness", "method": {"name": "r²SCAN, from the stresses under strains of about 1% with the atoms relaxed, at 0 K", "program": "dft", "known_error": "In our tests of r²SCAN on semiconductors and insulators without moments, the bulk modulus was typically 6% from the measured one (167 crystals), and the shear modulus 4%, mostly too high (57)."}, "notes": ["The constants are the independent ones, in Voigt's notation, with x along a and y in the plane of a and b.", "The first three moduli are a polycrystal's, as Hill's means of Reuss's and Voigt's bounds, and they give the sound speeds and the Debye temperature. The hydrostatic bulk modulus is a single crystal's, in the limit of zero pressure. The minimum conductivity is Cahill's estimate of what vibrations alone would carry in the same solid fully disordered, at high temperature, and isn't the crystal's.", "An elastically stable crystal can still have unstable vibrations.", "The values leave out spin–orbit coupling.", "The remaining notes are on the crystal's structure and ground state.", "With spin–orbit coupling a gap in r²SCAN is usually too narrow, so it needn't be nearer the real one than the gap without."], "caution": "The crystal's structure or ground state is in some doubt; see the notes after the results.", "values": {"bulk_modulus_GPa": 129, "shear_modulus_GPa": 50.6, "young_modulus_GPa": 134, "poisson_ratio": 0.33, "elastically_stable": true, "elastic_constants_GPa": {"C11": 184, "C12": 106, "C13": 103, "C33": 174, "C44": 58.0, "C66": 66.8}, "density_g_per_cm3": 9.98, "hydrostatic_bulk_modulus_GPa": 129, "bulk_modulus_bounds_GPa": [129, 130], "shear_modulus_bounds_GPa": [49.3, 51.9], "universal_anisotropy_index": 0.27, "bulk_over_shear_modulus": 2.56, "young_moduli_along_x_y_z_GPa": [107, 107, 100], "linear_compressibilities_along_x_y_z_per_TPa": [2.42, 2.42, 2.88], "longitudinal_sound_speed_km_per_s": 4.44, "transverse_sound_speed_km_per_s": 2.25, "mean_sound_speed_km_per_s": 2.52, "debye_temperature_K": 268, "minimum_lattice_thermal_conductivity_W_per_m_K": 0.63}, "structure": {"cell": {"a": 6.278, "c": 12.281}, "sites": [["Zr", "2a", 0, 0, 0], ["Ti", "4d", 0, 0.5, 0.25], ["Pt", "8i", 0.2372, 0.2372, 0.1345], ["Sb", "4c", 0, 0.5, 0], ["Sb", "4e", 0, 0, 0.266]], "relaxed_in": "r²SCAN", "starting_structure": "a calculated one from the Open Quantum Materials Database"}, "ground_state": {"method": "r²SCAN", "program": "dft", "energy_above_hull_meV_per_atom": 11, "magnetic_order": "none"}, "notes_on_the_results": {"notes": ["The remaining notes are on the crystal's structure and ground state.", "Without spin–orbit coupling, a narrow gap in r²SCAN of a compound of Sb, Te, Hg or Tl can be too wide as well as too narrow."]}, "run_times": {"this_property": ["r²SCAN relaxation in a fixed cell for the elastic constants, 2 runs (11 atoms, 75 k-points, 5 steps): 20 to 24 s each on 16 vCPUs (AMD EPYC).", "r²SCAN relaxation in a fixed cell for the elastic constants, 3 runs (11 atoms, 75 k-points): from 20 s (1 step) to 74 s (4 steps) on 4 vCPUs (AMD EPYC), summing to 2.7 min.", "Together these used 23 vCPU-minutes."]}}